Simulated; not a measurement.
{"formula": "Ba2Fe(BO3)2", "space_group": "P-1", "property": "lattice thermal conductivity", "of": {"temperature_K": 300}, "method": {"name": "the phonons' Boltzmann equation with three-phonon, four-phonon and isotope scattering but none by spins, and wave-like tunnelling between branches, on forces from r²SCAN+U", "program": "The DFT code, phono3py 4.13 and FourPhonon 1.3, with our own scripts for the force constants", "known_error": "In our test of r²SCAN near 300 K on 44 crystals that are bonded in three dimensions, it lay typically 13% above single crystals' measured values and 50% above polycrystals', and one in ten was off by a factor of 2. None of those was a metal or a magnet, or held hydrogen."}, "notes": ["The crystal is taken as perfectly ordered, and any mixing of its elements on one kind of site, as in a solid solution, would usually lower the conductivity, and greatly if their masses differ widely.", "The conductivity is a mean over directions, for the perfect lattice as it is at 0 K, whether or not that survives to this temperature.", "The force constants were fitted to the forces in 70 randomly displaced supercells, with Born charges found by perturbation theory with PBEsol+U, on the crystal as relaxed in that, with a U of 3.5 eV on Fe.", "The forces are those of the antiferromagnetic state that was calculated, at 0 K. Heat that the spins carry is left out, and so is their scattering of phonons. That scattering would lower the lattice's part, above all where the spins are disordered. In our test at 300 K, MnF₂, MnO and MnTe, and NiO and Fe₂O₃ with a U, came out at 0.7 to 1.4 times their measured conductivities, but Cr₂O₃ at 3.4 times.", "The strongest bonds set the cubic forces' share, which says little of a loosely held atom.", "The carriers' medians are weighted by the heat that each mode carries, and that of the free path needn't be the product of the other two. These medians follow whichever modes still carry the heat, so more scattering can raise them.", "Branches are counted from the lowest at each wavevector.", "The phonons' mesh has 891 wavevectors, and a listed mode's share of the heat is that of all its equivalent wavevectors together. The modes nearest Γ also stand for the longer waves that the mesh misses, so their shares, and those of the lowest frequencies, depend on the mesh.", "Tunnelling between branches is in the conductivity, and is left out of the shares of the heat and of the medians.", "An element's sites are numbered in the order in which the structure lists them.", "The heat capacity and the diffusivity too are the vibrations' alone.", "Wavevectors q are in the reciprocal axes of the conventional cell.", "The remaining notes are on the crystal's structure and ground state.", "In our tests on oxides, the gap in r²SCAN with a U missed measured ones by 0.5 eV on average, and was about as often too wide as too narrow.", "r²SCAN+U can choose the wrong magnetic order, or give one to a crystal that really has none."], "caution": "The crystal's structure or ground state is in some doubt; see the notes after the results.", "values": {"conductivity_W_per_m_K": 2.3, "conductivity_by_axis_W_per_m_K": {"a": 2.8, "b": 2.5, "c": 1.8}, "principal_conductivities_W_per_m_K": [1.7, 2.3, 2.9], "isotopically_pure_conductivity_W_per_m_K": 2.3, "conductivity_in_100_nm_grains_W_per_m_K": 1.9, "conductivity_by_axis_within_one_100_nm_grain_W_per_m_K": {"a": 2.3, "b": 2.1, "c": 1.4}, "frequency_below_which_heat_is_carried_in_100_nm_grains_cm-1": {"50%": 62, "90%": 249}, "percent_of_heat_by_the_lowest_three_branches_in_100_nm_grains": 59, "lattice_thermal_diffusivity_mm2_per_s": 1.0, "isochoric_heat_capacity_MJ_per_m3_K": 2.27, "heat_carriers": {"median_free_path_nm": 12, "median_speed_km_per_s": 2.3, "median_lifetime_ps": 4.6, "percent_of_heat_capacity_that_carries_half_the_heat": 1.2}, "frequency_below_which_heat_is_carried_cm-1": {"50%": 50, "90%": 224}, "percent_of_heat_by_frequency_cm-1": {"0 to 50": 50, "50 to 100": 23, "100 to 150": 9, "150 to 200": 6, "200 to 250": 4, "250 to 300": 3, "300 to 350": 1, "over 350": 4}, "percent_of_heat_by_branch": {"1": 26, "2": 20, "3": 21, "4": 4, "5": 4, "6": 5, "7 to 33": 19}, "modes_that_carry_the_most_heat": [{"branch": 3, "at": "q = (1/11, 0, 0)", "equivalent_wavevectors": 2, "frequency_cm-1": 42, "speed_km_per_s": 6.2, "lifetime_ps": 18, "percent_of_heat": 3.9}, {"branch": 3, "at": "q = (1/11, −1/9, 0)", "equivalent_wavevectors": 2, "frequency_cm-1": 48, "speed_km_per_s": 6.1, "lifetime_ps": 10, "percent_of_heat": 2.4}, {"branch": 3, "at": "q = (1/11, 0, −1/9)", "equivalent_wavevectors": 2, "frequency_cm-1": 42, "speed_km_per_s": 5.8, "lifetime_ps": 12, "percent_of_heat": 2.2}, {"branch": 3, "at": "q = (0, 0, 1/9)", "equivalent_wavevectors": 2, "frequency_cm-1": 28, "speed_km_per_s": 4.0, "lifetime_ps": 24, "percent_of_heat": 2.1}, {"branch": 1, "at": "q = (0, 1/9, 0)", "equivalent_wavevectors": 2, "frequency_cm-1": 21, "speed_km_per_s": 2.7, "lifetime_ps": 38, "percent_of_heat": 1.6}, {"branch": 3, "at": "q = (1/11, −1/9, 1/9)", "equivalent_wavevectors": 2, "frequency_cm-1": 49, "speed_km_per_s": 5.8, "lifetime_ps": 7.9, "percent_of_heat": 1.6}, {"branch": 1, "at": "q = (1/11, −1/9, 0)", "equivalent_wavevectors": 2, "frequency_cm-1": 16, "speed_km_per_s": 2.4, "lifetime_ps": 42, "percent_of_heat": 1.5}, {"branch": 2, "at": "q = (0, 0, 1/9)", "equivalent_wavevectors": 2, "frequency_cm-1": 15, "speed_km_per_s": 2.2, "lifetime_ps": 52, "percent_of_heat": 1.4}], "heat_capacity_weighted_anharmonic_linewidth_percent_of_frequency": 3.6, "cubic_forces_at_classical_thermal_displacements_percent_of_harmonic": 15, "four_phonon_percent_of_heat_carrying_phonons_scattering": 14, "tunnelling_percent_of_conductivity": 12}, "structure": {"cell": {"a": 5.308, "b": 5.427, "c": 6.29, "alpha": 113.44, "beta": 91.01, "gamma": 118.65}, "sites": [["Ba", "2i", 0.2146, 0.4286, 0.6799], ["Fe", "1a", 0, 0, 0], ["B", "2i", 0.4258, 0.8576, 0.2317], ["O", "2i", 0.2703, 0.9798, 0.7401], ["O", "2i", 0.2711, 0.5467, 0.189], ["O", "2i", 0.2757, 0.0129, 0.2421]], "relaxed_in": "r²SCAN+U (U = 2.5 eV on Fe)", "starting_structure": "a calculated one from the Alexandria database"}, "ground_state": {"method": "r²SCAN+U", "program": "dft", "energy_above_hull_meV_per_atom": 0, "magnetic_order": "antiferromagnetic"}, "notes_on_the_results": {"notes": ["The direction of the lowest principal value lies 8° from the normal to a and b.", "The conductivity would be 16% higher without four-phonon scattering, and 1% lower in the relaxation-time approximation.", "Our own correction for the longest sound waves, which phono3py's mesh samples poorly, gives 12% of the conductivity.", "The grains' walls are taken to scatter every phonon. The conductivity in grains includes 0.27 W/(m K) of tunnelling, which was calculated again with the walls' scattering added to the modes' widths. The values by axis within one grain include tunnelling.", "Tunnelling isn't calculated again for the mean values without four-phonon scattering and with one isotope of each element, but is held at 0.27 W/(m K).", "By the fitted force constants, the lowest optical mode at Γ is 73 cm⁻¹, with 67% of its kinetic energy on Ba and 30% on O (17% on O2); and the lowest mode of the waves that double the cell, at q = (0, 0, 1/2), is 44 cm⁻¹, with 56% of its kinetic energy on Ba, 24% on O (13% on O2) and 16% on Fe. A mode can be low because its atoms are heavy, so these shares needn't show which atom is held most loosely.", "A separate calculation of its harmonic spectrum, by frozen waves, found no imaginary mode at its own wavevectors.", "The remaining notes are on the crystal's structure and ground state.", "The lowest calculated mixture of competing phases rests on the fitted energy of Fe, with which that metal's compounds are usually off by 0.1 eV for each of its atoms, and seldom by over 0.3. Alloys and other metal-rich compounds of Fe are left out in r²SCAN+U, and one of them might lower the mixture."]}, "run_times": {"this_property": ["Drawing of randomly displaced supercells: 2 s on 4 vCPUs (AMD EPYC).", "r²SCAN+U single point, 74 runs (spin-polarised): from 20 s (66 atoms, 4 k-points) to 3.5 min (110 atoms, 6 k-points) on 16 vCPUs, summing to 75 min.", "PBEsol+U single point, 4 runs (22 atoms, spin-polarised): from 7 s (18 k-points, light settings) to 22 s (36 k-points) on 4 vCPUs (AMD EPYC), summing to 53 s.", "PBEsol+U single point (22 atoms, 144 k-points, spin-polarised): 21 s on 16 vCPUs (AMD EPYC).", "PBEsol+U search for the lowest filling of the orbitals, 2 runs (22 atoms, 12 k-points, spin-polarised, light settings): 11 to 53 s each on 4 vCPUs (AMD EPYC).", "PBEsol+U relaxation (22 atoms, 36 k-points, spin-polarised, 9 steps): 20 s on 16 vCPUs (AMD EPYC).", "PBEsol+U single point with band energies, 2 runs (22 atoms, 144 k-points, spin-polarised): 21 s (bands at 148 k-points) and 23 s (bands at 66 k-points) on 16 vCPUs (AMD EPYC).", "PBEsol+U DFPT permittivity and Born charges with their ground state (22 atoms, 36 k-points, further k-points of its own for the field's response, spin-polarised): 68 s on 16 vCPUs (AMD EPYC).", "phono3py and FourPhonon, phonon Boltzmann transport with three-phonon scattering and randomly sampled four-phonon processes, after a fit of force constants to given forces (11 atoms, 891 three-phonon q-points): 8.9 min on 16 vCPUs (AMD EPYC).", "Together these used 23 vCPU-hours."]}}